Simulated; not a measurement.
{"formula": "Ba2SnSe2S2", "space_group": "P2_1/m", "property": "lattice thermal conductivity", "of": {"temperature_K": 300}, "method": {"name": "the phonons' Boltzmann equation with three-phonon, four-phonon and isotope scattering, and wave-like tunnelling between branches, on forces from r²SCAN+rVV10", "program": "The DFT code, phono3py 4.13 and FourPhonon 1.3, with our own scripts for the force constants", "known_error": "In our test of r²SCAN near 300 K on 7 crystals with such strongly damped phonons, it was typically a factor of 1.4 from the measured value, and mostly too low."}, "notes": ["The crystal is taken as perfectly ordered, and any mixing of its elements on one kind of site, as in a solid solution, would usually lower the conductivity, and greatly if their masses differ widely.", "The conductivity is a mean over directions, for the perfect lattice as it is at 0 K, whether or not that survives to this temperature.", "The force constants were fitted to the forces in 100 randomly displaced supercells, with Born charges found by perturbation theory with r²SCAN.", "The strongest bonds set the cubic forces' share, which says little of a loosely held atom.", "The carriers' medians are weighted by the heat that each mode carries, and that of the free path needn't be the product of the other two. These medians follow whichever modes still carry the heat, so more scattering can raise them.", "Branches are counted from the lowest at each wavevector.", "The phonons' mesh has 567 wavevectors, and a listed mode's share of the heat is that of all its equivalent wavevectors together. The modes nearest Γ also stand for the longer waves that the mesh misses, so their shares, and those of the lowest frequencies, depend on the mesh. The four-phonon rates are sampled at random, so the lifetime and share of a mode that is scattered mostly that way can be far off.", "Tunnelling between branches is in the conductivity, and is left out of the shares of the heat and of the medians.", "An element's sites are numbered in the order in which the structure lists them.", "Wavevectors q are in the reciprocal axes of the conventional cell.", "The values leave out spin–orbit coupling.", "The remaining notes are on the crystal's structure and ground state.", "The gap in r²SCAN+rVV10 is typically 20 to 30% too narrow, by our tests."], "caution": "Some of these results are doubtful; see the notes after them.", "structure": {"cell": {"a": 7.283, "b": 6.977, "c": 8.894, "beta": 108.18}, "sites": [["Ba", "2e", 0.2187, 0.25, 0.0555], ["Ba", "2e", 0.2428, 0.25, 0.5591], ["Sn", "2e", 0.7717, 0.25, 0.197], ["Se", "2e", 0.587, 0.25, 0.3917], ["Se", "2e", 0.5947, 0.25, 0.906], ["S", "4f", 0.0025, 0.0096, 0.7434]], "relaxed_in": "r²SCAN+rVV10", "starting_structure": "a guess, made by putting other elements into another crystal's structure, and relaxing or resizing it with learned potentials"}, "values": {"conductivity_W_per_m_K": 0.71, "conductivity_by_axis_W_per_m_K": {"a": 0.67, "b": 0.62, "c": 0.81}, "isotopically_pure_conductivity_W_per_m_K": 0.71, "conductivity_in_100_nm_grains_W_per_m_K": 0.58, "conductivity_by_axis_within_one_100_nm_grain_W_per_m_K": {"a": 0.53, "b": 0.57, "c": 0.64}, "frequency_below_which_heat_is_carried_in_100_nm_grains_cm-1": {"50%": 32, "90%": 179}, "percent_of_heat_by_the_lowest_three_branches_in_100_nm_grains": 62, "lattice_thermal_diffusivity_mm2_per_s": 0.55, "isochoric_heat_capacity_MJ_per_m3_K": 1.28, "heat_carriers": {"median_free_path_nm": 13, "median_speed_km_per_s": 1.8, "median_lifetime_ps": 6.9, "percent_of_heat_capacity_that_carries_half_the_heat": 0.72}, "frequency_below_which_heat_is_carried_cm-1": {"50%": 27, "90%": 162}, "percent_of_heat_by_frequency_cm-1": {"0 to 25": 43, "25 to 50": 31, "50 to 75": 7, "75 to 100": 5, "100 to 125": 3, "125 to 150": 0, "150 to 175": 2, "175 to 200": 2, "200 to 225": 1, "225 to 250": 1, "over 250": 4}, "percent_of_heat_by_branch": {"1": 27, "2": 25, "3": 18, "4": 3, "5": 1, "6": 0, "7 to 42": 26}, "modes_that_carry_the_most_heat": [{"branch": 1, "at": "q = (1/9, 0, −1/7)", "equivalent_wavevectors": 2, "frequency_cm-1": 10, "speed_km_per_s": 2.1, "lifetime_ps": 83, "percent_of_heat": 4.1}, {"branch": 3, "at": "q = (1/9, 0, 0)", "equivalent_wavevectors": 2, "frequency_cm-1": 16, "speed_km_per_s": 3.0, "lifetime_ps": 39, "percent_of_heat": 3.7}, {"branch": 3, "at": "q = (0, 0, 1/7)", "equivalent_wavevectors": 2, "frequency_cm-1": 20, "speed_km_per_s": 3.6, "lifetime_ps": 21, "percent_of_heat": 3.0}, {"branch": 2, "at": "q = (0, 0, 1/7)", "equivalent_wavevectors": 2, "frequency_cm-1": 12, "speed_km_per_s": 2.9, "lifetime_ps": 30, "percent_of_heat": 2.6}, {"branch": 3, "at": "q = (1/9, 0, −1/7)", "equivalent_wavevectors": 2, "frequency_cm-1": 25, "speed_km_per_s": 3.8, "lifetime_ps": 16, "percent_of_heat": 2.4}, {"branch": 2, "at": "q = (1/9, 0, 1/7)", "equivalent_wavevectors": 2, "frequency_cm-1": 14, "speed_km_per_s": 1.8, "lifetime_ps": 62, "percent_of_heat": 1.6}, {"branch": 2, "at": "q = (0, 1/9, 0)", "equivalent_wavevectors": 2, "frequency_cm-1": 10, "speed_km_per_s": 1.9, "lifetime_ps": 42, "percent_of_heat": 1.6}, {"branch": 1, "at": "q = (0, 0, 1/7)", "equivalent_wavevectors": 2, "frequency_cm-1": 10, "speed_km_per_s": 1.9, "lifetime_ps": 39, "percent_of_heat": 1.4}], "heat_capacity_weighted_anharmonic_linewidth_percent_of_frequency": 4.9, "that_linewidth_without_four_phonon_scattering_percent": 3.1, "cubic_forces_at_classical_thermal_displacements_percent_of_harmonic": 20, "four_phonon_percent_of_heat_carrying_phonons_scattering": 19, "tunnelling_percent_of_conductivity": 18}, "ground_state": {"method": "r²SCAN+rVV10", "program": "dft", "energy_above_hull_meV_per_atom": 0, "magnetic_order": "none"}, "notes_on_the_results": {"notes": ["The conductivity would be 32% higher without four-phonon scattering, and unchanged in the relaxation-time approximation.", "Our own correction for the longest sound waves, which phono3py's mesh samples poorly, gives 12% of the conductivity.", "The grains' walls are taken to scatter every phonon. The conductivity in grains includes 0.13 W/(m K) of tunnelling, which was calculated again with the walls' scattering added to the modes' widths. The values by axis within one grain include tunnelling.", "Tunnelling isn't calculated again for the mean values without four-phonon scattering and with one isotope of each element, but is held at 0.13 W/(m K).", "By the fitted force constants, the lowest optical mode at Γ is 33 cm⁻¹, moving the atoms mostly along b, with 66% of its kinetic energy on Se (56% on Se2 and 10% on Se1) and 29% on Ba (20% on Ba2); and the lowest mode of the waves that double the cell, at q = (1/2, 0, 1/2), is 22 cm⁻¹, with 41% of its kinetic energy on Ba (24% on Ba2 and 17% on Ba1), 29% on Se (17% on Se2 and 12% on Se1) and 22% on Sn. Under 40 cm⁻¹ the fit can be off by tens of cm⁻¹, and can hide a weak instability. A mode can be low because its atoms are heavy, so these shares needn't show which atom is held most loosely.", "At 300 K its phonons are strongly damped. Heat then also shifts their frequencies, which is left out, and can change the value by a third or more.", "A separate calculation of its harmonic spectrum, by frozen waves, found no imaginary mode at its own wavevectors."]}, "run_times": {"this_property": ["Drawing of randomly displaced supercells: 2 s on 4 vCPUs (AMD EPYC).", "r²SCAN+rVV10 single point, 104 runs: from 10 s (42 atoms, 4 k-points) to 42 s (70 atoms, 12 k-points) on 16 vCPUs (AMD EPYC), summing to 30 min.", "r²SCAN DFPT permittivity and Born charges with their ground state (14 atoms, 36 k-points, further k-points of its own for the field's response): 81 s on 16 vCPUs (AMD EPYC).", "phono3py and FourPhonon, phonon Boltzmann transport with three-phonon scattering and randomly sampled four-phonon processes, after a fit of force constants to given forces (14 atoms, 567 three-phonon q-points): 4.8 min on 16 vCPUs (Intel Xeon).", "Together these used 9.7 vCPU-hours."]}}